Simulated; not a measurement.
{"formula": "RbNa2LiCl4", "space_group": "Cmcm", "property": "Bader charges", "method": {"name": "r²SCAN+rVV10, with Bader's analysis of the density", "program": "our DFT code", "known_error": "In our tests on over 100 crystals, our DFT code's and VASP's mean charges of an element differed by 0.01 e in the median, and by about 0.3 e at most, in perchlorates, where our DFT code's match a calculation with all the electrons."}, "notes": ["A Bader charge is not an oxidation state: in a salt it's usually smaller, and in an alloy it also counts how the atoms share the space.", "Our own script averages the atoms' charges, and gives any maximum of the density on a bond between two like atoms of a non-metal or metalloid to those atoms.", "The remaining notes are on the crystal's structure and ground state.", "The gap of a halide in r²SCAN+rVV10 is typically 25 to 35% too narrow, by our tests."], "structure": {"cell": {"a": 4.046, "b": 13.844, "c": 13.709}, "sites": [["Rb", "4c", 0, 0.1109, 0.25], ["Na", "8f", 0, 0.3704, 0.0477], ["Li", "4c", 0, 0.84, 0.25], ["Cl", "4a", 0, 0, 0], ["Cl", "4c", 0, 0.4273, 0.25], ["Cl", "8f", 0, 0.2578, 0.6153]], "relaxed_in": "r²SCAN+rVV10", "starting_structure": "a calculated one from the Alexandria database"}, "values": {"mean_charges_e": {"Rb": 0.86, "Na": 0.88, "Li": 0.89, "Cl": -0.88}, "mean_basin_volumes_Å3": {"Rb": 27.2, "Na": 9.2, "Li": 3.4, "Cl": 35.7}}, "ground_state": {"method": "r²SCAN+rVV10", "program": "our DFT code", "energy_above_hull_meV_per_atom": 13, "magnetic_order": "none"}, "run_times": {"this_property": ["Our DFT code, r²SCAN+rVV10 single point with Bader charges (16 atoms, 96 k-points): 33 s on 4 vCPUs (Intel Xeon)."]}}